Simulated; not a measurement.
{"material": "YAg on InGaAs₂(001)", "family": "metallic compounds on III–V and II–VI semiconductors", "design": {"semiconductor": "InGaAs2", "face": "(001)", "contact": "YAg"}, "name": "YAg on InGaAs₂(001)", "semiconductor": "InGaAs2", "semiconductor_face": "(001)", "contact": "YAg", "contact_structure": "relaxed from COD 1509564", "contact_space_group": "Pm-3m", "spin": "none, so any magnetic order is left out", "terminating_element": null, "segregated_element": null, "method": "Periodic cells of alternating semiconductor and contact, each with two interfaces and its own orientation of the contact, which takes the strain. The learned potential PET-MAD chose each cell's endings and arrangement. Our DFT code then relaxed all but the semiconductor's middle in r²SCAN (PAW, 480 eV). A barrier joins r²SCAN's Fermi level to the bulk's HSE06 band edges through the electrostatic potential in that middle, with spin–orbit coupling in the valence edge. It and the interface energy are means of the cell's two interfaces. The interface energy is against the bulk semiconductor and the strained contact, whose strain energy is the learned potential's, at the chemical potentials given, which are in the middle of any range that is left free, and against the pure element for any added atoms. That with no reservoir has each cell at the potentials that favour it least, of those that the two crystals allow with the difference between the two mixed elements held as given. A relaxation has settled once its forces are under 0.12 eV/Å and the next step promises under 0.03 eV, or once they are under 0.35 eV/Å and two steps have gained under 0.03 eV.", "check_against_measurements": {"summary": "This method failed its comparison with measurements on such contacts. Against 47 published barriers of cleanly laid contacts on III–V crystals, nearly all pure metals and two on an antimony-covered face, it was 0.30 eV off (root mean square), and 0.19 eV too low on average. The difference between two contacts on one crystal was 0.22 eV off, which is worse than the 0.17 eV of predicting none, though the difference between two semiconductors under one metal did beat that. These compounds, the ordered alloys and interface energies are unchecked. So these values are this method's, and aren't known to be a real contact's.", "properties": {}}, "notes": ["arsenic's chemical potential is against its layers as r²SCAN relaxed them, which lie much further apart than in grey arsenic", "every interface is clean and at 0 K; the search lets the outer 3 to 4 Å of each crystal mix, which for a reactive metal can take up most or all of the contact, as that may be only 11 Å thick", "the search is short and can miss the lowest arrangement, and the barriers have no image lowering or band bending", "the k-mesh is shifted to leave out the zone's centre, so states at a band's very edge aren't sampled; a negative barrier means that the Fermi level lies in the band, and its size is rough", "VASP supplied the band edges' small steps from the k-mesh to the true extrema, and the spin–orbit shift", "the two mixed elements' chemical potentials differ as the energies of formation of InAs and GaAs do, or as nearly as the contact allows", "InGaAs₂ is an ordered crystal, which stands for the alloy with equal parts"], "caution": "Some of these results are doubtful; see the notes after them.", "electron_barrier_eV": -0.21, "hole_barrier_eV": 0.73, "hse06_band_gap_eV": 0.52, "interface_energy_J_per_m2": -1.57, "interface_energy_with_no_reservoir_J_per_m2": -1.04, "values_are": "means over the cells", "cells_without_a_result": 0, "barrier_standard_error_eV": 0.14, "barrier_standard_error_is": "from the 0.14 eV by which such a contact's cells usually scatter", "chemical_potentials_against_the_elements_eV": {"In": -0.36, "Ga": -0.49, "As": -0.36, "Y": -0.34, "Ag": -0.34}, "cells": [{"contact_face": "(100)", "contact_strains_percent": [2.5, 2.5], "area_angstrom2": 69.0, "formula": "Ag20As38Ga16In16Y27", "electron_barrier_eV": -0.21, "hole_barrier_eV": 0.73, "interface_energy_J_per_m2": -1.57, "rough_electron_barriers_at_the_semiconductors_upper_and_lower_faces_from_the_field_in_its_middle_eV": [-0.15, -0.27], "k_mesh": [4, 4, 1], "largest_force_eV_per_angstrom": 0.036, "relaxation_settled": true, "thickest_mixed_layer_angstrom": 4.2, "contact_atoms": 47, "contact_atoms_over_3.6_angstrom_from_the_semiconductors": 24, "structure_from_the_learned_potential": {"lattice_angstrom": [[8.308, 0.0, 0.0], [0.0, 8.308, 0.0], [3.942, -2.459, 42.31]], "species": ["Ag", "Ag", "Ag", "Ag", "Ag", "As", "As", "Y", "Y", "Y", "As", "Y", "As", "Y", "As", "Y", "In", "In", "In", "In", "As", "As", "As", "As", "Ga", "Ga", "Ga", "Ga", "As", "As", "As", "As", "In", "In", "In", "In", "As", "As", "As", "As", "Ga", "Ga", "Ga", "Ga", "As", "As", "As", "As", "In", "In", "In", "In", "As", "As", "As", "As", "Ga", "Ga", "Ga", "Ga", "As", "As", "As", "As", "In", "In", "In", "In", "As", "As", "As", "As", "Ga", "Ga", "Y", "Ga", "Ga", "Y", "As", "As", "As", "As", "Y", "Y", "Y", "Y", "As", "Ag", "Ag", "Ag", "Ag", "Ag", "Y", "Y", "Y", "Y", "Y", "Ag", "Ag", "Ag", "Ag", "Ag", "Y", "Y", "Y", "Y", "Y", "Ag", "Ag", "Ag", "Ag", "Ag", "Y", "Y", "Y", "Y", "Y"], "cartesian_positions_angstrom": [[1.186, 8.262, -16.34], [7.312, 3.371, -16.332], [2.645, 5.352, -16.276], [4.779, 1.722, -16.074], [6.066, 7.219, -15.743], [0.866, 4.108, -14.628], [4.338, 5.763, -14.131], [8.127, 1.483, -14.191], [1.733, 6.722, -13.722], [3.417, 3.072, -13.797], [7.403, 7.338, -13.27], [6.749, 4.717, -13.132], [5.902, 2.133, -12.553], [4.805, 7.903, -12.224], [2.158, 0.996, -12.351], [8.388, 8.208, -10.71], [2.149, 5.684, -10.633], [2.187, 2.81, -10.264], [6.159, 5.919, -10.133], [6.215, 3.032, -10.051], [0.061, 2.066, -8.735], [0.112, 6.198, -8.694], [3.985, 6.203, -8.697], [4.164, 2.09, -8.68], [0.025, -0.034, -7.248], [8.333, 4.149, -7.243], [4.139, -0.028, -7.347], [4.14, 4.144, -7.293], [6.216, 8.3, -5.958], [6.229, 4.157, -5.938], [2.103, 0.013, -5.924], [2.087, 4.148, -5.905], [6.231, 6.231, -4.323], [6.231, 2.077, -4.323], [2.077, 6.231, -4.323], [2.077, 2.077, -4.323], [0.0, 6.231, -2.726], [8.308, 2.077, -2.726], [4.154, 6.231, -2.726], [4.154, 2.077, -2.726], [0.0, 0.0, -1.363], [8.308, 4.154, -1.363], [4.154, 0.0, -1.363], [4.154, 4.154, -1.363], [6.231, 8.308, 0.0], [6.231, 4.154, 0.0], [2.077, 0.0, 0.0], [2.077, 4.154, 0.0], [6.231, 6.231, 1.597], [6.231, 2.077, 1.597], [2.077, 6.231, 1.597], [2.077, 2.077, 1.597], [0.0, 6.231, 3.195], [8.308, 2.077, 3.195], [4.154, 6.231, 3.195], [4.154, 2.077, 3.195], [0.0, 0.0, 4.557], [8.308, 4.154, 4.557], [4.154, 0.0, 4.557], [4.154, 4.154, 4.557], [6.234, 8.242, 5.921], [6.24, 4.1, 5.878], [2.074, 0.049, 5.977], [2.063, 4.15, 5.981], [6.211, 2.02, 7.447], [6.102, 6.139, 7.473], [2.03, 6.263, 7.549], [2.084, 2.102, 7.649], [8.19, 6.194, 9.173], [4.279, 2.321, 9.166], [8.21, 2.086, 9.265], [4.1, 6.346, 9.251], [7.304, 8.216, 10.285], [4.779, 0.213, 10.333], [6.242, 4.198, 10.433], [3.295, 4.662, 10.982], [0.795, 5.163, 11.342], [0.885, 1.973, 11.95], [3.458, 0.848, 12.317], [0.127, 7.478, 12.555], [6.583, 2.597, 12.774], [4.971, 5.776, 12.842], [5.93, 0.035, 13.494], [3.994, 3.282, 13.684], [2.557, 7.027, 13.83], [7.597, 4.932, 13.901], [1.371, 2.536, 14.746], [6.338, 2.584, 15.721], [4.976, 5.915, 15.685], [-0.014, 7.377, 15.822], [1.768, 4.828, 15.892], [3.57, 0.94, 15.849], [0.798, 1.8, 17.347], [5.836, 0.088, 17.506], [2.556, 6.931, 17.658], [7.463, 5.128, 17.558], [4.146, 3.558, 17.496], [3.322, 1.137, 19.228], [-0.075, 7.662, 19.336], [5.053, 5.987, 19.399], [1.662, 4.232, 19.207], [6.64, 2.608, 19.211], [0.81, 1.81, 21.01], [5.772, 0.186, 21.151], [2.484, 6.822, 21.036], [7.516, 5.122, 21.066], [4.173, 3.508, 21.076], [3.301, 1.094, 22.904], [-0.061, 7.7, 22.831], [5.128, 5.929, 22.86], [1.681, 4.233, 22.716], [6.504, 2.69, 23.016], [0.68, 1.892, 24.594], [5.817, 0.178, 24.879], [2.59, 6.749, 24.392], [7.665, 5.247, 24.629], [3.968, 3.454, 24.733]]}, "structure_relaxed_in_r2scan": {"lattice_angstrom": [[8.308, 0.0, 0.0], [0.0, 8.308, 0.0], [3.88, -2.448, 42.397]], "species": ["Ag", "Ag", "Ag", "Ag", "Ag", "As", "As", "Y", "Y", "Y", "As", "Y", "As", "Y", "As", "Y", "In", "In", "In", "In", "As", "As", "As", "As", "Ga", "Ga", "Ga", "Ga", "As", "As", "As", "As", "In", "In", "In", "In", "As", "As", "As", "As", "Ga", "Ga", "Ga", "Ga", "As", "As", "As", "As", "In", "In", "In", "In", "As", "As", "As", "As", "Ga", "Ga", "Ga", "Ga", "As", "As", "As", "As", "In", "In", "In", "In", "As", "As", "As", "As", "Ga", "Ga", "Y", "Ga", "Ga", "Y", "As", "As", "As", "As", "Y", "Y", "Y", "Y", "As", "Ag", "Ag", "Ag", "Ag", "Ag", "Y", "Y", "Y", "Y", "Y", "Ag", "Ag", "Ag", "Ag", "Ag", "Y", "Y", "Y", "Y", "Y", "Ag", "Ag", "Ag", "Ag", "Ag", "Y", "Y", "Y", "Y", "Y"], "cartesian_positions_angstrom": [[1.231, 8.304, -16.375], [7.371, 3.379, -16.371], [2.704, 5.342, -16.316], [4.863, 1.746, -16.167], [6.134, 7.188, -15.855], [0.938, 4.082, -14.666], [4.316, 5.721, -14.096], [8.13, 1.47, -14.223], [1.745, 6.704, -13.76], [3.48, 2.979, -13.936], [7.407, 7.307, -13.364], [6.768, 4.692, -13.291], [5.964, 2.128, -12.505], [4.838, 7.878, -12.282], [2.171, 1.007, -12.378], [8.338, 8.244, -10.788], [2.122, 5.691, -10.639], [2.183, 2.818, -10.304], [6.174, 5.94, -10.141], [6.191, 3.061, -10.036], [0.049, 2.073, -8.741], [0.111, 6.228, -8.673], [3.997, 6.181, -8.682], [4.144, 2.102, -8.66], [0.011, -0.017, -7.254], [8.325, 4.155, -7.26], [4.136, -0.03, -7.361], [4.11, 4.146, -7.264], [6.208, 8.304, -5.952], [6.222, 4.155, -5.936], [2.096, 0.013, -5.924], [2.062, 4.148, -5.886], [6.231, 6.231, -4.323], [6.231, 2.077, -4.323], [2.077, 6.231, -4.323], [2.077, 2.077, -4.323], [0.0, 6.231, -2.726], [8.308, 2.077, -2.726], [4.154, 6.231, -2.726], [4.154, 2.077, -2.726], [0.0, 0.0, -1.363], [8.308, 4.154, -1.363], [4.154, 0.0, -1.363], [4.154, 4.154, -1.363], [6.231, 8.308, 0.0], [6.231, 4.154, 0.0], [2.077, 0.0, 0.0], [2.077, 4.154, 0.0], [6.231, 6.231, 1.597], [6.231, 2.077, 1.597], [2.077, 6.231, 1.597], [2.077, 2.077, 1.597], [0.0, 6.231, 3.195], [8.308, 2.077, 3.195], [4.154, 6.231, 3.195], [4.154, 2.077, 3.195], [0.0, 0.0, 4.557], [8.308, 4.154, 4.557], [4.154, 0.0, 4.557], [4.154, 4.154, 4.557], [6.239, 8.199, 5.908], [6.241, 4.091, 5.865], [2.073, 0.064, 5.959], [2.065, 4.143, 5.969], [6.238, 1.992, 7.423], [6.063, 6.105, 7.503], [2.027, 6.275, 7.528], [2.096, 2.101, 7.678], [8.194, 6.172, 9.124], [4.316, 2.312, 9.104], [8.213, 2.096, 9.254], [4.045, 6.337, 9.258], [7.311, 8.201, 10.275], [4.798, 0.209, 10.313], [6.177, 4.207, 10.502], [3.256, 4.729, 11.085], [0.753, 5.229, 11.316], [0.918, 1.94, 11.949], [3.491, 0.835, 12.297], [0.109, 7.518, 12.588], [6.62, 2.584, 12.798], [4.968, 5.814, 12.886], [5.932, 0.071, 13.602], [4.017, 3.286, 13.631], [2.566, 7.054, 13.83], [7.59, 4.961, 13.867], [1.413, 2.582, 14.715], [6.305, 2.625, 15.753], [4.997, 5.962, 15.697], [-0.029, 7.382, 15.837], [1.746, 4.858, 15.905], [3.549, 0.998, 15.89], [0.772, 1.844, 17.278], [5.821, 0.099, 17.493], [2.529, 6.972, 17.63], [7.452, 5.153, 17.541], [4.11, 3.585, 17.46], [3.343, 1.183, 19.206], [-0.099, 7.637, 19.399], [5.054, 5.984, 19.406], [1.644, 4.289, 19.203], [6.589, 2.622, 19.2], [0.816, 1.798, 20.988], [5.732, 0.189, 21.165], [2.453, 6.812, 21.026], [7.51, 5.135, 21.087], [4.152, 3.537, 21.074], [3.31, 1.125, 22.954], [-0.062, 7.676, 22.795], [5.124, 5.934, 22.893], [1.671, 4.244, 22.711], [6.486, 2.714, 23.028], [0.691, 1.894, 24.65], [5.801, 0.198, 24.901], [2.578, 6.812, 24.419], [7.625, 5.263, 24.716], [4.005, 3.488, 24.758]]}}], "notes_on_the_results": {"notes": ["in cell 1 the two interfaces together are rich in the semiconductor's anions, as the search could choose among a face's endings and add atoms; a real contact with fewer to draw on could have another barrier", "at electron barriers under 0.17 eV the Fermi level is inside r²SCAN's own conduction band, whose electrons may hold the barrier up", "in its cell the two crystals have mixed, so the interface isn't abrupt: the barrier there is that of the mixed layer found, and not of the contact's own crystal and face, and the interface energy includes the heat of that reaction, as far as this thin cell and short search let it go", "the search could add or remove atoms at the chemical potentials given, as if from a reservoir, and the interface energy includes what that gained; had the two crystals been their only source, with pure elements left over or the alloy's proportions shifted, the same cells would give −1.04 J/m², or less if those elements reacted in turn", "along (001) this ordered alloy is a stack of pure planes, and the search tried only three of each face's four endings, so which parent compound's layer meets the contact, and a surplus of up to a plane, may come from that limit or from only a slight preference", "the calculated gap is 0.2 to 0.4 eV narrower than the measured one"]}, "run_times": ["structure search with the learned potential PET-MAD, 2 runs (110 to 117 atoms): 315 to 841 s each on 16 vCPUs (AMD EPYC, Intel Xeon).", "r²SCAN relaxation in our DFT code (117 atoms): 152 s on 16 vCPUs (AMD EPYC).", "r²SCAN single point in our DFT code (117 atoms): 892 s on 16 vCPUs (AMD EPYC)."]}